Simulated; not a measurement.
{"formula": "La3ThPa2N6", "space_group": "C2/m", "property": "orbital make-up of the electronic states", "method": {"name": "r²SCAN, with Löwdin's projections of the states", "program": "our DFT code", "known_error": "In our tests on 61 crystals, our DFT code and VASP agreed within 0.05 eV on a centre and 1 point on a share nine times in ten, but another choice of orbitals often changes a share by 10 to 60% of itself, and typically moves a centre by 0.1 eV, or by 0.3 for an early metal's d and 0.7 for a metal's p."}, "notes": ["Our DFT code projects the states on free atoms' orbitals, made orthogonal by Löwdin's method, and our own script averages over energy, so counts and shares are approximate.", "A shell's centre is the mean energy of the middle 80% of its filled states, over all its element's atoms, and its marks are the means around their 10% and 90% points. Its count includes its share of the bonds, so a formally empty shell has one too.", "What a shell has below the lowest energy that is counted, as in the 2s bands of N, O and F, is left out, so its count can be short.", "Energies are from the Fermi level, and states are counted down to −12 eV. A shell may have gaps between its marks, so its centre is a mean and needn't be a level. Weight in a distant band can pull a mark far out, and the centre too.", "In reality the 5f states of Pa are much changed by spin–orbit coupling and by correlation, which are left out, so their figures are only a rough guide.", "Densities of states are of both spins, and are converged to about 5%, except beside narrow peaks and in dips. Those at the Fermi level are averaged over about 0.1 eV, so beside a steep edge they take in its tail.", "The rest of the states lies in shells that aren't named, such as most elements' outer s, or in no orbital, as between the atoms. Most metals' empty p shells aren't projected on, so their neighbours' counts and shares take in part of that weight.", "The d shells of La, Th and Pa are wide enough to take in part of the neighbours' states, so their weight in the filled states and at the Fermi level can be too high.", "The f shell of La is empty in the free atom, so its count is mixed in from other states, and its weight in the filled states and at the Fermi level depends much on the projection.", "The f shell of Th is empty in the free atom, so its count is mixed in from other states, and its weight in the filled states and at the Fermi level depends much on the projection.", "These states are calculated without spin–orbit coupling, which would split Th 5f and Th 6d.", "The remaining notes are on the crystal's structure and ground state.", "Few compounds of Pa have been made, so a missing competing phase is likelier than usual.", "DFT can miss strong correlation in the 5f bands of protactinium, so the real states at the Fermi level may be quite different."], "structure": {"cell": {"a": 6.278, "b": 10.865, "c": 6.353, "beta": 109.22}, "sites": [["La", "2a", 0, 0, 0], ["La", "4g", 0, 0.3336, 0], ["Th", "2d", 0, 0.5, 0.5], ["Pa", "4h", 0, 0.1667, 0.5], ["N", "4i", 0.2169, 0, 0.702], ["N", "8j", 0.2433, 0.3249, 0.7048]], "relaxed_in": "r²SCAN", "starting_structure": "a calculated one from the Alexandria database"}, "values": {"filled_shells": {"La 5d": {"electrons_per_atom": 1.8, "centre_eV": -2.07, "lower_mark_eV": -4.5, "upper_mark_eV": -0.2}, "La 4f": {"electrons_per_atom": 0.2, "centre_eV": -2.34, "lower_mark_eV": -4.4, "upper_mark_eV": -0.2}, "Th 6d": {"electrons_per_atom": 1.8, "centre_eV": -3.15, "lower_mark_eV": -4.7, "upper_mark_eV": -0.5}, "Th 5f": {"electrons_per_atom": 0.6, "centre_eV": -2.79, "lower_mark_eV": -4.4, "upper_mark_eV": -0.5}, "Pa 6d": {"electrons_per_atom": 1.9, "centre_eV": -3.77, "lower_mark_eV": -4.9, "upper_mark_eV": -1.5}, "Pa 5f": {"electrons_per_atom": 1.5, "centre_eV": -2.35, "lower_mark_eV": -4.1, "upper_mark_eV": -0.2}, "N 2p": {"electrons_per_atom": 3.8, "centre_eV": -3.47, "lower_mark_eV": -4.7, "upper_mark_eV": -2.3}}, "states_at_the_fermi_level_per_eV_per_atom": 0.36, "mean_states_per_eV_per_atom_in_ranges_from_the_fermi_level": {"−1.5 to 0 eV": 0.27, "−0.3 to 0 eV": 0.4, "0 to 0.3 eV": 0.37, "0 to 1.5 eV": 0.95}, "shares_at_the_fermi_level_percent": {"La 5d": 42, "Pa 5f": 30, "Th 6d": 7, "Pa 6d": 6, "La 4f": 6, "N 2p": 3, "Th 5f": 3, "the rest": 3}, "states_at_the_fermi_level_per_eV_per_atom_of_its_element": {"La 5d": 0.61, "La 4f": 0.082, "Th 6d": 0.32, "Th 5f": 0.12, "Pa 6d": 0.14, "Pa 5f": 0.64, "N 2p": 0.025}}, "ground_state": {"method": "r²SCAN", "program": "our DFT code", "energy_above_hull_meV_per_atom": 0, "magnetic_order": "none"}, "notes_on_the_results": {"notes": ["Within 1.5 eV of the Fermi level the density of states, per eV and atom and averaged over about 0.1 eV, is highest (2.26) at +1.25 eV. Within 1.5 eV of the Fermi level it is lowest (0.076) at the lower end of that range."]}, "run_times": {"this_property": ["Our DFT code, r²SCAN single point with density of states (12 atoms, 294 k-points, 1,859-point k-mesh for the density of states): 71 s on 16 vCPUs (Intel Xeon)."]}}